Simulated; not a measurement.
{"title": "Mg dissolved in NiSi", "series": ["Guests in NiSi, between the sites", "Guests in NiSi, on the Ni site", "Guests in NiSi, on the Si site", "Mg in silicides, between the sites", "Mg in silicides, on a metal's site", "Mg in silicides, on a non-metal's site"], "method": "Plane-wave PAW DFT in our DFT code, in a neutral periodic cell of the ideal crystal, of fixed size, at 0 K, with no zero-point energy or spin–orbit coupling. The learned potential PET-MAD-S 1.6 proposed starting structures, and gives none of the values. r²SCAN relaxed them with quicker settings: a 2×2×2 k-mesh, a smearing of 0.2 eV, coarser grids, larger cores for a host's late metals, and plane waves that fade out around 390 eV. r²SCAN's energies are single points at those structures, on a 6×6×6 mesh (interpolated from a coarser one) with that cutoff at 510 eV and a search for lower electronic and magnetic states, and are extrapolated from a smearing of 0.1 eV to none. PBEsol, RPBE and optB86b-vdW gave single points on the coarse mesh, with spin only where r²SCAN has moments and with those structures stretched to each one's own lattice, and take r²SCAN's correction for the mesh.", "definitions": "A solution energy is that of putting one guest atom in the crystal, and is positive where that costs energy. The guest comes from hexagonal close-packed Mg. A removed host atom goes to a reservoir at either of two limits. Each is where the host meets that pure element (face-centred cubic Ni; diamond-cubic Si) or, if that comes first, where the other element's vacancies cost nothing. Each method has its own limits, which are named as in r²SCAN. These are outer bounds, which ignore antisites, the host's other compounds and any that the guest would form. A relaxation volume is by how much the defect would swell the crystal at a fixed shape (which the bulk modulus also assumes), from the cell's pressure. The strain energy is roughly what that swelling would take off the solution energy, and hasn't been taken off. A route's highest saddle includes the making of any vacancy, and so is its activation energy in equilibrium, along its easiest direction. Routes and sites that aren't listed aren't compared, and may be lower.", "known_errors": "These solution energies haven't been checked against measurements. Interstitials' barriers in compounds haven't been checked against measurements. In compounds, activation energies were on average 51% off the measured ones, and 9 of 10 were too high. That misses our mark for the values. In tests, a final mesh 1.6 times as dense moved 9 solution energies by 0.03 eV on average (0.9% of their size, and 0.06 eV at most). Cells of twice the size moved 15 solution energies by 0.05 eV on average (1.4% of their size, and 0.19 eV at most). VASP in our DFT code's place moved 9 solution energies by 0.01 eV on average (0.3% of their size, and 0.03 eV at most).", "doubts": ["Some of these results are doubtful; see the notes after them."], "host": {"name": "NiSi", "structure": "MnP type", "space_group": "Pnma (62)", "r²SCAN lattice constants, Å": [5.113, 3.343, 5.57], "r²SCAN bulk modulus, GPa": 182, "supercell": "96 sites, at least 11.14 Å from their images", "formation energy, eV per atom": {"r²SCAN": -0.47, "PBEsol": -0.59, "RPBE": -0.46, "optB86b-vdW": -0.49}, "r²SCAN mean Bader charges, e": {"Ni": -0.53, "Si": 0.53}, "r²SCAN chemical potentials, in eV from the pure elements'": {"Ni-rich": {"Ni": 0.0, "Si": -0.95}, "Si-rich": {"Ni": -0.95, "Si": 0.0}}}, "sites": {"on the Ni site": {"solution energy, eV": {"against pure Ni": {"r²SCAN": 2.84, "PBEsol": 2.88, "RPBE": 2.59, "optB86b-vdW": 2.64}, "Ni-rich": {"r²SCAN": 2.84, "PBEsol": 2.88, "RPBE": 2.59, "optB86b-vdW": 2.64}, "Si-rich": {"r²SCAN": 1.9, "PBEsol": 1.7, "RPBE": 1.67, "optB86b-vdW": 1.66}}, "agreement": "r²SCAN, PBEsol, RPBE and optB86b-vdW put its value against pure Ni from 2.59 to 2.88 eV, a spread of 10% of r²SCAN's value.", "in r²SCAN": {"guest's nearest atoms' distances, Å": {"Si": [2.45, 2.52, 2.52, 2.56, 2.56, 2.61], "Ni": [2.58, 2.62, 2.62, 2.72]}, "guest's Bader charge, e": 1.59, "guest's Bader volume, Å³": 4.8, "guest's moment, μB": 0.0, "relaxation volume, Å³": 10.3, "those distances in the perfect crystal, Å": {"Si": [2.26, 2.31, 2.31, 2.36, 2.39, 2.39], "Ni": [2.65, 2.65, 2.69, 2.69]}, "guest's distance from the site, Å": 0.17, "largest move of a host atom, Å": 0.24, "strain energy of the fixed cell, eV": 0.05, "atoms around the guest (x y z from it, Å)": "Si 1.90 0.00 1.55; Si -1.67 -1.81 0.50; Si -1.67 1.82 0.50; Si 1.08 1.73 -1.55; Si 1.08 -1.73 -1.55; Ni -2.46 0.00 -0.80; Si -0.85 0.00 -2.47; Ni 0.13 1.70 1.99; Ni 0.13 -1.70 1.99; Ni 2.60 0.00 -0.80; Ni 0.06 -3.26 -0.17; Ni 0.06 3.27 -0.17; Si -0.81 0.00 3.22"}}, "on the Si site": {"solution energy, eV": {"against pure Si": {"r²SCAN": 0.55, "PBEsol": 0.84, "RPBE": 0.5, "optB86b-vdW": 0.5}, "Ni-rich": {"r²SCAN": -0.4, "PBEsol": -0.34, "RPBE": -0.42, "optB86b-vdW": -0.48}, "Si-rich": {"r²SCAN": 0.55, "PBEsol": 0.84, "RPBE": 0.5, "optB86b-vdW": 0.5}}, "agreement": "r²SCAN, PBEsol, RPBE and optB86b-vdW put its value against pure Si from 0.50 to 0.84 eV, a spread of 62% of r²SCAN's value.", "in r²SCAN": {"guest's nearest atoms' distances, Å": {"Ni": [2.43, 2.43, 2.48, 2.49, 2.49, 2.58], "Si": [2.73, 2.73, 2.98, 3.0, 3.15, 3.15]}, "guest's Bader charge, e": 1.59, "guest's Bader volume, Å³": 5.1, "guest's moment, μB": 0.0, "relaxation volume, Å³": 4.1, "those distances in the perfect crystal, Å": {"Ni": [2.26, 2.31, 2.31, 2.36, 2.39, 2.39], "Si": [2.65, 2.65]}, "guest's distance from the site, Å": 0.19, "largest move of a host atom, Å": 0.23, "strain energy of the fixed cell, eV": 0.01, "atoms around the guest (x y z from it, Å)": "Ni 1.05 1.87 -1.15; Ni 1.05 -1.87 -1.15; Ni -1.75 0.00 1.76; Ni -1.67 1.79 -0.41; Ni -1.67 -1.80 -0.41; Ni 0.91 0.00 2.42; Si 1.83 1.69 1.12; Si 1.82 -1.69 1.12; Si -2.52 0.00 -1.59; Si 2.52 0.00 -1.63; Si -0.71 -1.70 -2.56; Si -0.71 1.70 -2.56; Ni 0.87 0.00 -3.15; Si -0.01 3.32 0.22; Si -0.01 -3.32 0.22; Si -0.70 -1.65 2.95; Si -0.70 1.65 2.95"}}, "added, as an interstitial": {"solution energy, eV": {"r²SCAN": 3.01, "PBEsol": 3.01, "RPBE": 2.76, "optB86b-vdW": 2.8}, "agreement": "r²SCAN, PBEsol, RPBE and optB86b-vdW put it from 2.76 to 3.01 eV, a spread of 8% of r²SCAN's value.", "in r²SCAN": {"form": "The guest is on a site of Ni, 0.19 Å from its centre. An atom of Ni (2.4 Å from the guest) lies off the sites, 2.15 Å from an atom of Si.", "guest's nearest atoms' distances, Å": {"Ni": [2.38, 2.57, 2.64, 2.71, 2.75], "Si": [2.45, 2.49, 2.52, 2.64, 2.64, 2.81]}, "guest's Bader charge, e": 1.6, "guest's Bader volume, Å³": 4.8, "guest's moment, μB": 0.0, "relaxation volume, Å³": 22.4, "atoms around the guest (x y z from it, Å)": "Ni 0.88 -1.74 1.36; Si -1.88 -0.13 -1.57; Si 1.71 1.72 -0.56; Si -1.09 1.66 1.56; Ni -0.12 1.58 -2.03; Ni 2.53 -0.03 0.75; Si 1.66 -1.95 -0.64; Si -1.26 -1.87 1.38; Ni -2.60 -0.09 0.77; Ni -0.15 -1.81 -2.06; Si 0.99 0.00 2.63; Ni -0.05 3.13 0.14; Si 0.82 -0.12 -3.26", "strain energy of the fixed cell, eV": 0.25}}}, "compared": {"Ni-rich": {"lowest of these sites": {"r²SCAN": "Si site", "PBEsol": "Si site", "RPBE": "Si site", "optB86b-vdW": "Si site"}, "each route's highest saddle over the guest on its lowest site, eV": {"as an interstitial": {"r²SCAN": 5.11, "PBEsol": 5.04, "RPBE": 4.79, "optB86b-vdW": 4.91}, "by Si vacancies": {"r²SCAN": 2.16, "PBEsol": 2.35, "RPBE": 1.93, "optB86b-vdW": 2.2}}, "lowest of these routes": {"r²SCAN": "by Si vacancies", "PBEsol": "by Si vacancies", "RPBE": "by Si vacancies", "optB86b-vdW": "by Si vacancies"}}, "Si-rich": {"lowest of these sites": {"r²SCAN": "Si site", "PBEsol": "Si site", "RPBE": "Si site", "optB86b-vdW": "Si site"}, "each route's highest saddle over the guest on its lowest site, eV": {"as an interstitial": {"r²SCAN": 4.16, "PBEsol": 3.86, "RPBE": 3.86, "optB86b-vdW": 3.93}, "by Si vacancies": {"r²SCAN": 3.11, "PBEsol": 3.53, "RPBE": 2.85, "optB86b-vdW": 3.18}}, "lowest of these routes": {"r²SCAN": "by Si vacancies", "PBEsol": "by Si vacancies", "RPBE": "by Si vacancies", "optB86b-vdW": "by Si vacancies"}}}, "notes_on_the_results": {"doubts": ["The route by Si vacancies has doubts, which its own record lists."]}, "run_times": ["r²SCAN relaxation of the perfect supercell, in our DFT code (96 atoms): 26 s on 16 vCPUs (AMD EPYC).", "r²SCAN single points at the full cutoff, on the fine mesh with a search for lower electronic states, and on the coarse mesh, in our DFT code, 12 runs (96 to 97 atoms): 934 to 2,081 s each on 16 vCPUs (AMD EPYC, AMD EPYC 9755, Intel Xeon).", "single points in PBEsol, RPBE, optB86b-vdW, in our DFT code, 4 runs (96 to 97 atoms): 66 to 843 s each on 8 vCPUs (AMD EPYC).", "relaxations of a reference crystal or molecule in each functional, in our DFT code, 8 runs (1 to 8 atoms): 6 to 66 s each on 8 vCPUs (AMD EPYC).", "a search for single sites' forms with the learned potential PET-MAD-S 1.6, which only proposes structures, 2 runs (96 atoms): 43 to 45 s each on 4 vCPUs (AMD EPYC).", "r²SCAN relaxations of one site, in our DFT code, 2 runs (96 atoms): 25 to 42 s each on 8 vCPUs (AMD EPYC).", "a search for forms and paths with the learned potential PET-MAD-S 1.6, which only proposes structures, 2 runs (97 atoms): 901 to 1,214 s each on 8 vCPUs (AMD EPYC, Intel Xeon).", "a stretch of the search for the lowest path, which is many r²SCAN relaxations and elastic bands, in our DFT code (97 atoms): 2,690 s on 16 vCPUs (AMD EPYC)."]}